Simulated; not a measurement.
{"film": "amorphous In–Ga–Zn oxide (In:Ga:Zn = 4:1:1)", "defect": "an oxygen vacancy", "method": "Plane-wave PAW DFT in VASP 6.6.1, with the potentials In_d, Ga_d_GW, Zn, O and H, at 450 eV, in a periodic amorphous cell of about 72 metal atoms, made self-consistent at the one k-point (¼, ¼, ¼). Each run begins with a rough one in PBEsol, which in a charged cell gives a BRMIX warning, as it starts from neutral atoms. Every run is a single point at a structure that r²SCAN relaxed in our DFT code, in a cell that a learned potential had quenched. A defect's structure is a minimum from a search about one site. It needn't be the lowest there, nor its charge the stable one. The cell has one defect for about 100 O, and a uniform background cancels any charge. Its O are matched to the perfect film's by the least movement, which also names any vacant site, and a distance from the defect is from the nearest of that site and its H. r²SCAN and LAK are meta-GGAs, and HSE06 is a screened hybrid. A quadrupole coupling, as NMR sees it, is C_Q = eQV_zz/h, where V_zz is the largest principal value in size of the electric field gradient at the nucleus, with the atoms at rest and no spin. η is that tensor's asymmetry, from 0 to 1, and near 1 the sign of C_Q means little. Q is 2.85783 for ²H, −25.58 for ¹⁷O, 772 for ¹¹⁵In, 107 for ⁷¹Ga and 122 for ⁶⁷Zn, in mb (Pyykkö, Mol. Phys. 116, 1328, 2018), the last good to 8%. The cores are frozen, so their polarisation is left out. The atoms described are any H, any hydroxyl's O, the nearest metal to any H on metal and, where electrons are trapped, the nearby metal or pair of metals whose spheres gain most s electrons in r²SCAN. Beside an H, those must also match the metals that hold the electrons in our DFT code. If that leaves no O or no metal, the most changed one is added, which is that within 4 Å whose 1s level the defect moves most, up or down. In, Ga and Zn count as bonded to O within 2.65, 2.35 and 2.5 Å, and to H within 2.45, 2.2 and 2.25, and H to O within 1.3.", "film's_making": "The film is modelled by 7 cubic, periodic and stoichiometric cells of 174 atoms, with no surface and no hydrogen of their own. A learned potential cooled each from a melt, at 10 K/ps from 1,900 to 700 K, at no pressure. 1 more of this film's cells was dropped for beginning to crystallise. r²SCAN relaxed the cells to zero pressure, though a cube keeps a shear stress of about 1 GPa, and aged them: it put a vacancy (neutral, and +2) or a proton at each O, or a hydride beside each metal atom, relaxed, undid that and relaxed again, and kept any form that was over 0.04 eV lower with no O–O or metal–metal bond. A wider search can still find lower ones. A sputtered or ALD film isn't made so, and its structure may differ.", "known_errors": "Against PySCF's r²SCAN with all electrons in 11 small molecules, the gradients at In, Ga and Zn were on average 10 to 12% too small with the usual potentials, and 2 to 4% with semicore ones, which free the next s and p shells. With either they were about 4% too small at O, and 3% too large at H. In four cells of amorphous InGaZnO₄, semicore potentials raised In's by 10%, Ga's by 9% and Zn's by 4%. No value here is corrected for that. In five defects' cells with the usual potentials, a cutoff of 600 eV or four k-points moved an element's in r²SCAN by under 1% on average. No larger cell was tried, and no second code has repeated a film.", "lab_check": "Against seven measured couplings of Zn, Ga and O in crystalline oxides and hydroxides, r²SCAN's median miss was 20%, which misses our bar of 15%, LAK's 20% and HSE06's 18%. r²SCAN's were 20 to 26% too small at three Ga, 43% at the one Zn, and up to 17% too large at three O. With semicore potentials, which we tried afterwards, its median miss was 18%. We found none at In or H, or in a film.", "series": "Quadrupole couplings: oxygen vacancies in amorphous In–Ga–Zn oxide (In:Ga:Zn = 4:1:1)", "cell": {"name": "cell 7, site 130, from a later search", "atoms_with_no_defect": "In48 Ga12 Zn12 O102", "side_Å": 13.24, "film's_density_g/cm³": 6.37}, "charge": "+2", "metals_about_the_vacant_site_in_the_perfect_film": "In4", "atoms_within_4_Å_of_the_defect_or_described_below,_by_their_numbers_in_this_cell,_xyz_in_Å": "the vacant site: 0.00 0.00 0.00; In 23: 0.76 1.89 -0.75; O 138: -0.84 -0.98 -1.88; O 105: 2.02 -1.13 0.47; In 26: -2.15 0.40 -1.02; In 40: 0.86 -2.18 -0.92; O 88: -1.34 2.20 -0.38; O 149: 1.31 1.84 1.32; In 24: 1.11 -0.93 2.26; O 84: -0.56 -2.59 0.76; O 148: -0.81 -0.55 2.80; O 104: 2.67 0.85 -1.09; O 113: -3.05 -0.72 0.42; O 161: -0.16 1.64 -2.79; In 22: 0.42 -0.27 -3.52; O 110: 1.82 -1.56 -2.65; In 25: -2.34 -2.17 1.83; Ga 48: 3.68 -0.31 0.15; Ga 49: 0.44 2.94 2.56; O 126: -1.39 2.63 2.58", "about_this_form": ["The perfect film here is a lower form of the cell, to which the search for this defect led."], "nuclei": [{"nucleus": "¹⁷O of atom 138", "is": "the most changed O within 4 Å", "neighbours_(and_how_many_O_each_metal_has)": "In at 2.09 Å (4 O), In at 2.14 Å (5 O), In at 2.19 Å (5 O), In at 2.29 Å (6 O)", "from_the_defect_Å": 2.28, "in_the_perfect_film": "In at 2.04 Å (5 O), In at 2.10 Å (5 O), In at 2.11 Å (5 O), In at 2.44 Å (7 O)", "moved_from_there_Å": 0.34, "in_the_perfect_film_in_r²SCAN": {"C_Q_MHz": 3.16, "η": 0.14}, "C_Q_MHz": {"r²SCAN": 2.09, "LAK": 1.96, "HSE06": 2.18}, "η": {"r²SCAN": 0.97, "LAK": 0.96, "HSE06": 0.99}}, {"nucleus": "¹¹⁵In of atom 26", "is": "the most changed metal within 4 Å", "neighbours": "O at 2.03, 2.08, 2.09 and 2.10 Å; nearest metal In at 3.13 Å", "from_the_defect_Å": 2.41, "in_the_perfect_film": "O at 2.05, 2.11, 2.16, 2.17 and 2.22 Å; nearest metal In at 3.05 Å", "moved_from_there_Å": 0.28, "in_the_perfect_film_in_r²SCAN": {"C_Q_MHz": -94, "η": 0.99}, "C_Q_MHz": {"r²SCAN": -200, "LAK": -197, "HSE06": -212}, "η": {"r²SCAN": 0.65, "LAK": 0.66, "HSE06": 0.65}}], "other_atoms_within_4_Å": {"columns": "the atom (and its neighbours), its distance from the defect in Å, C_Q in MHz in the perfect film in r²SCAN, the same here in r²SCAN, LAK and HSE06, and η here in r²SCAN", "rows": ["In 23 (5 O, was 6 O) 2.17 -286 304 298 323 0.23", "O 105 (In2Ga, was In2GaZn) 2.37 2.86 5.13 4.85 5.32 0.23", "In 40 (6 O, was 7 O) 2.52 -182 180 177 190 0.53", "O 88 (In3, was In4) 2.60 -1.76 3.45 3.31 3.55 0.36", "O 149 (InGaZn, was In2GaZn) 2.61 -2.09 2.91 2.67 3.05 0.83", "In 24 (4 O, was 5 O) 2.69 326 328 325 347 0.64", "O 84 (In3) 2.76 4.12 3.94 3.62 4.23 0.37", "O 148 (In4) 2.97 2.62 -3.96 -3.66 -4.21 0.51", "O 104 (In2GaZn) 3.01 2.78 2.79 2.68 2.91 0.82", "O 113 (In3) 3.16 5.18 5.77 5.33 6.07 0.48", "O 161 (In4) 3.24 -2.59 -2.49 -2.36 -2.62 0.72", "In 22 (5 O) 3.56 -93 145 144 155 0.33", "O 110 (In3) 3.58 3.81 4.00 3.69 4.22 0.26", "In 25 (6 O) 3.68 91 -87 -88 -93 0.70", "Ga 48 (5 O) 3.70 13.5 11.7 11.7 11.8 0.67", "Ga 49 (4 O) 3.93 10.8 -8.3 -8.2 -8.6 0.91", "O 126 (In2Ga) 3.94 5.39 5.77 5.36 6.03 0.46"]}, "run_times": ["r²SCAN ground state, with core levels and field gradients, in VASP, 2 runs (173 to 174 atoms): 468 to 1,087 s each on 16 vCPUs (AMD EPYC).", "LAK ground state, with core levels and field gradients, in VASP (173 atoms): 1,044 s on 16 vCPUs (AMD EPYC).", "HSE06 ground state, with core levels and field gradients, in VASP (173 atoms): 5,025 s on 16 vCPUs (AMD EPYC)."]}